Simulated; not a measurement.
{"step": "PO* → O* + P*", "face": "NiAl(110)", "about": "Part of a survey of atoms and small clusters of C, B, Si and P, some with N or O, which a precursor or co-reactant might leave in the thermal atomic layer deposition of NiAl on itself. The slab was cut from the crystal at rev-vdW-DF2's lattice (a = 2.881 Å), and is 6.2 Å thick, with its lowest 50% of atoms held and Al and Ni outermost. In rev-vdW-DF2 it had the lowest surface energy of 8 endings of 5 low-index faces that aren't polar, each in its smallest cell, at chemical potentials midway between those of the film's equilibria with its two neighbouring solids. In rev-vdW-DF2's tests of this slab with Cl, CO and an adatom, a finer k-mesh than the energies' moved an energy of adsorption by up to 0.02 eV (1.2%), a wider cell (where the site was the same) by 0.01 eV (1.1%), and more held layers by 0.04 eV (2.9%), where the percentages are of those energies' mean size.", "method": "Plane-wave PAW DFT in our DFT code. rev-vdW-DF2 made the structures and vibrations, from starts that learned potentials proposed, and r²SCAN+rVV10, optB88-vdW and RPBE are single points on those structures. optB88-vdW is close kin to rev-vdW-DF2, so their agreement shows little, and RPBE has no dispersion, so it binds large fragments too weakly. A star marks what is adsorbed. Each fragment is alone in its cell on a clean face, where a film that grows is crowded and rough. Energies are electronic, with no zero-point energy unless they say so. The slab is Al32Ni32, with its lowest 32 atoms held, in a cell of 0.94 nm² by 20 Å, with a dipole correction. Its k-mesh is 2×2 shifted for structures and 3×3 for energies, which are extrapolated from a Gaussian smearing of 0.2 eV. Each energy had a search for lower electronic states. rev-vdW-DF2's also tested for a magnet, and the other methods have spin only where it found one. Wavenumbers are with the slab held still, so by the reduced mass the stretch of a bond to one of its atoms is too low, by up to about half where that atom is much the lighter. Reactants and products are each at their lowest found, and apart, from runs that aren't among those timed here. Atoms count as bonded within 1.22 times the sum of their covalent radii plus 0.1 Å, and hollows of different stacking aren't told apart.", "search": "The learned potential PET-MAD began 18 scans and 40 guesses with the bonds half made, and refined the lowest, which it also tried at 24 other places. Another learned potential climbed from 32 copies of the lowest tops. DFT tried 2 of the lowest paths, and a lower one may exist. Moves between sites and conformers are taken to be faster than the step. One calculator jumped between all these structures, which is the likely cause of any warning on its trajectory's energy.", "known_errors": ["Against 15 barriers of small molecules on Ru, Rh, Ir and NiAl, derived from measurements (three are those of functionals that match molecular beams, one of them RPBE), the mean absolute error was 0.41 eV (46% of the mean size) in rev-vdW-DF2, 0.50 (55%) in r²SCAN+rVV10, 0.35 (39%) in optB88-vdW and 0.16 (18%) in RPBE. On average rev-vdW-DF2 put the 7 from the gas 0.56 eV (77%) too low, the 5 splittings on the surface 0.29 eV (31%) too low and the 3 recombinations 0.28 eV (22%) too high. In rev-vdW-DF2, 29 differences between them of over 0.2 eV (0.87 on average) were 58% off, and 86% had the right sign. So rev-vdW-DF2 missed our pass mark (0.2 eV and 25%, with differences under 50% off and 85% right in sign). RPBE met it. Trends between faces are barely tested. No measured case had a halogen, a precursor or a large ligand, or was on Mo or a silicide.", "No measured case had B, Si, P, a bare cluster or a C–C scission, and the error in an energy of formation grows with each atom.", "A random 162 steps were searched again on PET-MAD alone, about three times as hard and from another seed. In rev-vdW-DF2 its top was over 0.1 eV lower (about 14% of a typical barrier) in 24, and that much higher in 11. Only 10 of the lower ones were converged saddles that lead to the products, and those were at most 0.5 eV lower.", "As a test of the program alone, VASP made r²SCAN+rVV10 single points on the same structures for 1099 steps of smaller fragments without spin. Its barriers differed from our DFT code's by a mean 0.004 eV (0.6% of their mean size), and by at most 0.03."], "outcome": "The top is a saddle that was converged on DFT's forces, with a negative curvature along its mode. DFT relaxations from its two sides gave the structures before and after it. Those could stop at 0.05 eV/Å, so either may be a shelf and no true minimum.", "top_above_the_reactants_eV": {"rev-vdW-DF2": 0.19, "r²SCAN+rVV10": 0.19, "optB88-vdW": 0.19, "RPBE": 0.29, "range": "0.10 eV, 47% of their mean size (0.00 eV without RPBE)"}, "reaction_energy_eV": {"rev-vdW-DF2": -0.85, "r²SCAN+rVV10": -0.99, "optB88-vdW": -0.91, "RPBE": -0.71, "range": "0.28 eV, 32% of their mean size (0.14 eV without RPBE)", "signs": "agree"}, "rates": {"about": "By transition-state theory, at kT/h over the highest in free energy of the top and the two sides, with no tunnelling, diffusion or count of equivalent paths. Where two fragments meet, a constant is per site, and is to be multiplied by both coverages. The adsorbate's atoms vibrate harmonically on a rigid slab, with imaginary modes and those under 50 cm⁻¹ raised to that, which understates the entropy of what is loosely bound.", "°C": [200, 300, 400], "forward": {"rev-vdW-DF2_zero_point_change_to_the_top_eV": -0.03, "rev-vdW-DF2_prefactor_over_the_top_at_300_°C_per_s": "3.9e+12", "log10_rate_constant_per_s": {"rev-vdW-DF2": [10.9, 11.2, 11.4], "r²SCAN+rVV10": [10.9, 11.2, 11.4], "optB88-vdW": [10.8, 11.2, 11.4], "RPBE": [9.7, 10.3, 10.6], "range": [1.2, 0.9, 0.8], "range_without_RPBE": [0.1, 0.0, 0.0]}}, "backward": {"rev-vdW-DF2_zero_point_change_to_the_top_eV": -0.03, "rev-vdW-DF2_prefactor_over_the_top_at_300_°C_per_s": "9.7e+12", "log10_rate_constant_per_s": {"rev-vdW-DF2": [2.2, 4.2, 5.5], "r²SCAN+rVV10": [0.8, 2.9, 4.5], "optB88-vdW": [1.5, 3.5, 5.0], "RPBE": [2.6, 4.4, 5.7], "range": [1.8, 1.5, 1.2], "range_without_RPBE": [1.4, 1.3, 1.0]}}}, "in_rev-vdW-DF2": {"apart": {"PO*": "O to 1 Al; P to 2 Al and 2 Ni", "O*": "O to 2 Al and 1 Ni", "P*": "P to 2 Al and 2 Ni"}, "along_the_path": {"before": {"eV_against_the_top_on_the_structures_mesh": -0.06, "parting_O1–P2_Å": 1.7, "bonded": "O to 1 Al and 1 Ni; P to 2 Al and 2 Ni"}, "top": {"eV_against_the_top_on_the_structures_mesh": 0.0, "parting_O1–P2_Å": 1.83, "bonded": "O to 2 Al and 1 Ni; P to 2 Al and 2 Ni"}, "after": {"eV_against_the_top_on_the_structures_mesh": -0.52, "parting_O1–P2_Å": 2.93, "bonded": "O to 2 Al and 1 Ni; P to 1 Al and 2 Ni"}}, "at_the_top": {"bonds_to_the_slab_Å": {"O1–Al(s)": [1.86, 2.23], "O1–Ni(s)": [2.11], "P2–Ni(s)": [2.2, 2.29], "P2–Al(s)": [2.61, 2.71]}, "own_bonds_Å": {"O1–P2": 1.83}, "bader_charge_e": -1.36, "bader_charges_e": {"O1": -1.45, "P2": 0.09}, "work_function_eV": {"clean": 4.89, "with_it": 4.97}, "d_band_centre_of_the_bonded_atoms_when_clean_eV": -1.53, "largest_move_of_a_slab_atom_Å": 0.24, "wavenumbers_cm-1": "16i 169 229 279 371 443", "structure_Å": "O1 0.00 0.00 1.26; P2 -0.52 1.72 1.57; Al(s) 1.29 0.46 0.00; Al(s) -0.49 -1.81 0.05; Ni(s) -1.55 0.51 -0.08; Al(s) -2.23 2.90 -0.01; Ni(s) 0.43 2.87 -0.05"}}, "run_times": ["a search for a fragment's poses with the learned potential PET-MAD (66 atoms): 197 s on 16 vCPUs (Intel Xeon).", "a search for a step's saddles with the learned potential PET-MAD (66 atoms): 667 s on 16 vCPUs (AMD EPYC).", "rev-vdW-DF2 search for a saddle and its ends in our DFT code, with the learned potential PET-MAD choosing the steps (66 atoms): 738 s on 16 vCPUs (Intel Xeon).", "rev-vdW-DF2 relaxation of a slab in our DFT code (64 atoms): 23 s on 16 vCPUs (AMD EPYC).", "rev-vdW-DF2 single point on a slab in our DFT code, with a search for lower electronic states, 3 runs (64 to 66 atoms): 11 to 185 s each on 16 vCPUs (AMD EPYC).", "r²SCAN+rVV10 single point on a slab in our DFT code, with a search for lower electronic states, 2 runs (64 to 66 atoms): 55 to 223 s each on 16 vCPUs (AMD EPYC, Intel Xeon).", "optB88-vdW single point on a slab in our DFT code, with a search for lower electronic states, 2 runs (64 to 66 atoms): 19 to 23 s each on 16 vCPUs (AMD EPYC).", "RPBE single point on a slab in our DFT code, with a search for lower electronic states, 2 runs (64 to 66 atoms): 16 to 58 s each on 16 vCPUs (AMD EPYC).", "searches for saddles and their ends with a learned potential, and not DFT (66 atoms): 19 s on one shared H100.", "rev-vdW-DF2 force constants of an adsorbate by finite differences in our DFT code (66 atoms): 200 s on 16 vCPUs (Intel Xeon)."]}